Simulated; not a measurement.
{"material": "amorphous C at 3.464 g/cm³", "nominal_atomic_percent": {"C": 100.0}, "how_its_cells_were_made": "Learned potentials (NEPs) cooled 6 melts of about 100 atoms (starting temperature 6200 to 6500 K) at 56 to 910 K/ps, at the stated density. Of several coolings of each, the amorphous one of lowest energy was annealed by the learned potential PET-MAD. The amorphous ones were 6 from NEP89. VASP, in r²SCAN+rVV10 without spin, then relaxed each glass's atoms at 0 K. Springs hindered gas molecules from forming while it was hot. The density is an input. So fast a quench leaves far more dangling bonds than a real film has, and the composition may really crystallise or unmix.", "cell": "Number 4 of 6. One cell's values scatter about the glass's.", "atoms_in_the_cell": {"C": 100}, "structure": {"method": "A learned potential's quench, last relaxed in r²SCAN+rVV10 by our DFT code.", "cubic_cell_side_angstrom": 8.319, "positions_angstrom": {"C": [[7.18, 1.88, 3.98], [1.54, 4.38, 7.25], [2.96, 3.93, 6.97], [5.4, 6.21, 5.11], [1.34, 3.15, 0.83], [2.98, 5.91, 0.2], [1.22, 4.43, 4.71], [3.32, 6.19, 6.3], [6.36, 4.94, 4.71], [4.05, 7.39, 6.89], [3.06, 7.39, 4.43], [2.66, 3.72, 1.43], [6.32, 3.74, 1.22], [1.05, 6.78, 7.47], [1.51, 5.66, 8.29], [5.01, 2.57, 6.72], [7.99, 1.06, 1.07], [5.01, 4.2, 0.71], [8.06, 7.94, 3.51], [2.51, 3.18, 2.92], [5.02, 4.86, 7.66], [0.05, 7.8, 1.1], [5.54, 3.92, 6.58], [6.75, 6.1, 2.24], [1.3, 2.16, 2.85], [5.54, 0.05, 3.72], [1.06, 1.77, 1.42], [6.96, 7.73, 6.75], [7.17, 6.75, 3.64], [3.96, 3.09, 0.76], [3.04, 3.41, 5.55], [3.95, 2.8, 3.04], [3.63, 5.17, 7.34], [7.73, 2.98, 5.99], [5.28, 6.51, 1.87], [6.41, 0.63, 7.57], [2.0, 0.49, 1.04], [3.77, 7.28, 0.04], [3.31, 0.42, 0.44], [6.76, 4.57, 2.43], [7.64, 5.68, 4.47], [3.84, 6.14, 4.91], [4.49, 3.16, 5.48], [2.68, 5.96, 2.71], [1.64, 1.79, 6.99], [4.5, 4.37, 3.08], [4.45, 0.7, 1.36], [1.03, 8.03, 8.29], [0.29, 4.1, 1.31], [4.56, 7.83, 2.53], [5.9, 4.2, 3.54], [1.63, 7.28, 5.05], [7.45, 4.03, 0.27], [5.99, 7.16, 4.27], [8.13, 4.02, 2.76], [1.16, 6.04, 2.62], [0.46, 7.99, 4.84], [1.95, 1.06, 3.42], [2.54, 4.09, 4.27], [3.41, 5.16, 3.84], [3.51, 0.31, 6.5], [7.16, 1.64, 5.51], [0.51, 0.76, 7.22], [7.92, 2.92, 7.57], [0.68, 5.54, 1.25], [1.07, 3.06, 7.7], [6.0, 2.4, 1.98], [6.92, 0.63, 3.19], [6.72, 1.08, 1.76], [7.2, 5.72, 8.19], [5.23, 7.07, 0.52], [0.64, 3.08, 5.01], [0.43, 5.08, 3.64], [7.69, 1.44, 7.96], [5.79, 1.36, 6.25], [3.07, 1.29, 7.47], [2.42, 1.26, 4.63], [4.79, 2.34, 4.24], [6.05, 2.71, 3.54], [1.08, 5.11, 6.01], [6.84, 4.23, 5.91], [5.8, 6.09, 7.8], [1.91, 2.28, 5.54], [7.94, 5.5, 5.98], [7.7, 6.38, 1.1], [5.62, 6.9, 6.53], [0.74, 7.55, 2.47], [5.74, 0.28, 0.64], [4.86, 0.94, 4.77], [7.99, 0.29, 5.95], [7.89, 6.5, 7.1], [3.76, 2.65, 7.65], [3.13, 5.24, 1.49], [1.82, 6.46, 6.22], [4.53, 5.13, 1.79], [3.46, 0.39, 5.08], [0.1, 2.7, 3.6], [2.05, 8.28, 2.46], [3.15, 7.39, 2.94], [4.53, 2.15, 1.79]]}}, "density": {"method": "It's an input.", "g_per_cm3": 3.46}, "pressure": {"method": "The static pressure at that density, in r²SCAN+rVV10 by our DFT code.", "known_error": "It was within 1.5 GPa of VASP's in 19 films. It depends on the quench, and isn't a prediction of a deposited film's stress.", "caution": "Some of these results are doubtful; see the notes after them.", "gpa": 19.9, "notes_on_the_results": {"caution": ["At this density the quenched network is strongly compressed, so the values below aren't those of a film that is free of stress."]}}, "thermal_conductivity": {"method": "Calculated by the harmonic theory of Allen and Feldman, in r²SCAN+rVV10 without spin, by our plane-wave PAW DFT code. That relaxed the cell's atoms again at its volume, to 0.003 eV/Å, and found its force constants by perturbation theory, at 500 eV and the k-point (¼, ¼, ¼). They were interpolated to 4×4×4 wavevectors. The long-ranged forces of the Born charges are left out in this cell, where the filled and empty levels at that k-point, which may be a defect's, lie within 0.5 eV, and the levels there are smeared by 0.05 eV. A mode's diffusivity sums its couplings to the others by the heat flux, and we gave that sum's delta function a Gaussian's standard deviation of 3.3 meV, which is four spacings of the lower half of the modes. The modes have Bose–Einstein statistics, and the structure is frozen at every temperature. Anharmonicity, the long free paths of sound waves, any electrons' heat and a film's interfaces are left out.", "known_error": "It failed its check, and can read far too low. For 17 films of silicon nitride, silicon and carbon at room temperature, it gave a median 0.7 of the measured value, and 0.4 to 1.0 for eight in ten. It told them apart no better than one constant does. Hydrogenated silicon came out at a third of the measured value, and a bulk diamond-like carbon at under a tenth. Three carbon films read 0.8 to 1.5 at room temperature, and 0.4 to 0.9 at 100 K.", "cautions": ["Some of these results are doubtful; see the notes after them."], "at_300_k_w_per_m_k": 2.95, "along_x_y_and_z_at_300_k_w_per_m_k": [2.98, 2.79, 3.09], "by_temperature_w_per_m_k": {"100 K": 0.536, "150 K": 1.16, "200 K": 1.81, "250 K": 2.42, "300 K": 2.95, "400 K": 3.77, "500 K": 4.33, "600 K": 4.7}, "notes_on_the_results": {"cautions": ["In this cell, halving or doubling the Gaussian changes the value at 300 K by 30%.", "In this cell, halving or doubling the Gaussian changes the value at 100 K by 69%."]}}, "run_times": ["r²SCAN+rVV10 relaxation, perturbation theory and Allen–Feldman sums in our DFT code (100 atoms): 255 s on 16 vCPUs (AMD EPYC)."]}